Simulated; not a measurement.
{"material": "amorphous In₄₁Si₂₄Sn₂₃Mg₁₂ oxide", "family": "amorphous oxide semiconductors", "design": {"base": "In", "second": "Mg", "second_percent": 12, "third": "Si", "third_percent": 24, "fourth": "Sn", "fourth_percent": 23}, "nominal_atomic_percent": {"In": 15.33, "Mg": 4.49, "O": 62.62, "Si": 8.97, "Sn": 8.6}, "method": "The learned potential PET-MAD-S 1.6 cooled 6 melts of about 100 atoms (starting temperature 3700 to 4100 K) at 82 to 91 K/ps, with its pressure corrected to DFT's, to 45% of their starting temperature, and then to 300 K in a few ps. r²SCAN+rVV10 then relaxed each glass's atoms and volume at 0 K. Springs kept the hot anions from pairing. So fast a quench leaves more disorder than a real glass has, and the composition may really crystallise or unmix. VASP then calculated the cells in r²SCAN+rVV10 at one k-point, without spin. A cell counts as relaxed if no force is over 0.15 eV/Å. A learned potential proposes how the ions follow a strain or a field, and directions in which it slides are pinned. That can leave one cell's modulus a fifth too high. The moduli are Voigt's averages, an upper bound. Neighbours are counted within 1.32 times the cation's usual distance to its three nearest anions, and their means are over the cations. The mean bond length averages each kind of bond's median. The formation energy is from the elements' crystals and molecules, whose runs had their own cutoff and k-meshes, with no correction. The electrons' responses are plain r²SCAN's. The spectrum is of independent electrons on a finer mesh, with the empty bands raised by HSE06's shift. Tauc's line is fitted where α is 30,000 to 200,000 per cm, and no gap is given where it ends well below the cells' lowest transitions. The index is at 633 nm, from ε∞ in a finite field, with that spectrum's dispersion.", "check_against_measurements": {"summary": "Against measurements on dense films and bulk glasses of oxides and oxynitrides, this method's mean error, and its root-mean-square error in a change, were: density 1% low and 5% (45 cases); Young's modulus 18% low and 21% (29 cases); index 1% high and 3% (34 cases); dielectric constant κ 3% low and 37% (76 cases); Tauc gap 13% low and 23% (31 cases, and 1 with no value). Over amorphous materials of all sorts, they were 1% high and 2% for 50 bond lengths, and 1% high and 13% for 53 coordination numbers. No formation energy or thermal conductivity was compared.", "properties": {"density": {"bar": "met", "least_change_taken_as_resolved": "12%"}, "Young's modulus": {"bar": "missed, with an error in a change of 21% (23% among films), against a bar of 11% and 64% for predicting no change", "least_change_taken_as_resolved": "26%"}, "refractive index": {"bar": "missed, with an error in a change of 4.1% among films, against a bar of 3.5% and 19% for predicting no change", "least_change_taken_as_resolved": "7%"}, "dielectric constant κ": {"bar": "missed, with an error in a change of 37% (45% among films), against a bar of 15% and 90% for predicting no change", "least_change_taken_as_resolved": "57%"}, "mean bond length": {"bar": "missed, with an error in a change of 2.7% among films, against a bar of 2% and 22% for predicting no change", "least_change_taken_as_resolved": "4%"}, "mean coordination number": {"bar": "missed, with an error in a change of 13% (15% among films), against a bar of 10% and 69% for predicting no change", "least_change_taken_as_resolved": "17%"}}}, "density_g_per_cm3": {"mean": 5.365, "standard_error": 0.076, "cells": 6}, "youngs_modulus_gpa": {"mean": 93.834, "standard_error": 5.996, "cells": 6}, "refractive_index": {"mean": 1.905, "standard_error": 0.018, "cells": 4}, "static_dielectric_constant": {"mean": 12.76, "standard_error": 0.726, "cells": 4}, "mean_coordination": {"mean": 5.218, "standard_error": 0.055, "cells": 6}, "mean_bond_length_angstrom": {"mean": 2.017, "standard_error": 0.006, "cells": 6}, "formation_energy_ev_per_atom": {"mean": -2.19, "standard_error": 0.01, "cells": 6}, "reuss_lower_bound_on_youngs_modulus_gpa": 77.758, "neighbours": {"In": {"O": {"number": 5.62, "median_distance_angstrom": 2.153}}, "Mg": {"O": {"number": 5.148, "median_distance_angstrom": 2.035}}, "O": {"In": {"number": 1.371, "median_distance_angstrom": 2.153}, "Mg": {"number": 0.369, "median_distance_angstrom": 2.035}, "Si": {"number": 0.581, "median_distance_angstrom": 1.635}, "Sn": {"number": 0.793, "median_distance_angstrom": 2.055}}, "Si": {"O": {"number": 4.056, "median_distance_angstrom": 1.635}}, "Sn": {"O": {"number": 5.75, "median_distance_angstrom": 2.055}}}, "notes_on_the_results": {"remarks": ["HSE06's highest filled and lowest empty levels at Γ, which may be a defect's, lie 3.07, 2.77, 3.22, 2.72 eV apart in the cells. It puts the six levels on each side of the gap 1.12 eV further apart, on average, than r²SCAN does.", "No Tauc gap is given, since the fitted line ends below the cells' lowest transitions.", "The cells' own indices are 1.883, 1.931, 1.867, 1.937, and those cells' mean density is 5.440 g/cm³."]}, "run_times": ["melt and quench on the learned potential PET-MAD-S 1.6 (with VASP's single points, to correct its pressure), 6 runs (96 to 104 atoms): 2,412 to 3,794 s each on 16 vCPUs (AMD EPYC).", "r²SCAN+rVV10 relaxation in VASP, 6 runs (96 to 104 atoms): 1,229 to 6,366 s each on 16 vCPUs (AMD EPYC).", "r²SCAN response to a field in VASP, 4 runs (96 to 104 atoms): 1,995 to 3,072 s each on 16 vCPUs (AMD EPYC).", "r²SCAN+rVV10 force constants in VASP, 4 runs (96 to 104 atoms): 692 to 1,119 s each on 16 vCPUs (AMD EPYC, Intel Xeon).", "r²SCAN+rVV10 elastic constants in VASP, 6 runs (96 to 104 atoms): 1,275 to 2,246 s each on 16 vCPUs (AMD EPYC, Intel Xeon).", "HSE06 levels in VASP, 4 runs (96 to 104 atoms): 214 to 324 s each on 16 vCPUs (AMD EPYC).", "r²SCAN optical spectrum in VASP, 4 runs (96 to 104 atoms): 1,355 to 2,183 s each on 16 vCPUs (AMD EPYC)."]}